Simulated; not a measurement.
{"formula": "NiCm2SnO6", "space_group": "P2_1/c", "property": "magnetic ground state among collinear orders", "method": {"name": "r²SCAN+U (U = 2.4 eV on Ni)", "program": "dft", "known_error": "On oxides and halides with a U in our tests, it told rightly whether a magnet has a net moment or is an antiferromagnet in 158 of 184, missed measured ordered moments by 0.3 μB on average, and gave an order to 10 of 11 that really have none."}, "notes": ["The moments are spins alone, and a site's is that within a sphere whose radius is about 0.4 of its atom's shortest bond.", "A label such as O1 counts that element's sites, in the structure's order.", "The values with spin–orbit coupling rest on a further run, with no atom moved and the spins started along c. All the others leave it out.", "Nearly all the compounds of Cm from which the hull is built are copies of like elements' compounds, so a missing competing phase is likelier than usual.", "In our tests on oxides, the gap in r²SCAN with a U missed measured ones by 0.5 eV on average, and was about as often too wide as too narrow.", "With spin–orbit coupling a gap in r²SCAN+U is usually too narrow, so it needn't be nearer the real one than the gap without."], "caution": "Some of these results are doubtful; see the notes after them.", "values": {"magnetic_order": "antiferromagnetic", "kind_of_order_is_decided_in_this_method": true, "net_moment_μB_per_formula_unit": 0.0, "site_moments_μB": {"Ni": [1.71, -1.71], "Cm": [6.38, -6.38], "O1": [0.03, -0.03], "O2": [0.03, -0.03], "O3": [0.03, -0.03]}, "with_spin_orbit": {"sizes_of_spin_moments_μB": {"Ni": 1.71, "Cm": 6.2}}, "without_it_on_the_same_k_points": {"sizes_of_spin_moments_μB": {"Ni": 1.71, "Cm": 6.38}}, "list_of_orders": [{"order": "the ground state's order (spins opposed in half of the Cm–Ni pairs at 3.21 Å, half at 3.31 Å, none of the Cm–Cm pairs at 5.26 Å, none at 5.31 Å and all of the Ni–Ni pairs at 5.59 Å)", "energy_meV_per_magnetic_atom": -8.7}, {"order": "spins opposed in half of the Cm–Ni pairs at 3.21 Å, half at 3.31 Å, none of the Cm–Cm pairs at 5.26 Å, none at 5.31 Å and none of the Ni–Ni pairs at 5.59 Å", "energy_meV_per_magnetic_atom": -7.8}, {"order": "spins opposed in all of the Cm–Ni pairs at 3.21 Å, none at 3.31 Å, all of the Cm–Cm pairs at 5.26 Å, none at 5.31 Å and all of the Ni–Ni pairs at 5.59 Å", "energy_meV_per_magnetic_atom": -6.7}, {"order": "spins opposed in all of the Cm–Ni pairs at 3.21 Å, none at 3.31 Å, all of the Cm–Cm pairs at 5.26 Å, all at 5.31 Å and all of the Ni–Ni pairs at 5.59 Å", "energy_meV_per_magnetic_atom": -6.5}, {"order": "Cm opposed to Ni (spins opposed in all of the Cm–Ni pairs at 3.21 Å, all at 3.31 Å, none of the Cm–Cm pairs at 5.26 Å, none at 5.31 Å and none of the Ni–Ni pairs at 5.59 Å)", "energy_meV_per_magnetic_atom": -3.6}, {"order": "parallel spins", "energy_meV_per_magnetic_atom": 0}]}, "structure": {"cell": {"a": 5.498, "b": 5.758, "c": 9.574, "beta": 124.32}, "sites": [["Ni", "2a", 0, 0, 0], ["Cm", "4e", 0.231, 0.061, 0.7493], ["Sn", "2d", 0.5, 0, 0.5], ["O", "4e", 0.1425, 0.196, 0.4448], ["O", "4e", 0.2489, 0.7021, 0.4425], ["O", "4e", 0.3607, 0.0378, 0.2512]], "relaxed_in": "r²SCAN+U (U = 2.4 eV on Ni)", "starting_structure": "a guess, made by putting other elements into another crystal's structure, with its cell estimated from like compounds, by learned potentials and a fit to DFT's volumes"}, "ground_state": {"method": "r²SCAN+U", "program": "dft", "energy_above_hull_meV_per_atom": 24}, "notes_on_the_results": {"notes": ["By their coarse meshes of k-points, the list's energies can be several meV off.", "Spins are opposed in half of the Cm–Ni pairs at 3.21 Å and in half at 3.31 Å. The pairs that O bridges at over 140° are Cm–O–Cm at 5.26 Å (156°) and 5.31 Å (156°), all parallel.", "This is the lowest state found from 19 collinear starts. The list's distances and energies, per Ni or Cm atom, are from rougher runs with fewer k-points, on the structure relaxed from parallel spins. With the full k-points, and relaxed only where that promised a gain, this state lies 8.7 meV per Ni or Cm atom below parallel spins. Relaxing this order promised next to no gain, so its structure is the one to which the parallel start relaxed. The list leaves out further states, from −6.4 up."]}}